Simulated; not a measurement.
{"property": "adsorption energy", "adsorbate": "C4F8", "adsorbate_name": "octafluorocyclobutane", "adsorbate_formula": "C4F8", "surface": "bare rutile SnO₂(110)", "series": ["Adsorption of the fluorocarbons on bare rutile SnO₂(110), changing the carbon frame", "Adsorption of C4F8 on bare oxides, changing the oxide", "Adsorption of C4F8 on rutile SnO₂(110), changing how the surface is ended"], "definition": "The energy of the slab with one adsorbate, less those of the relaxed clean slab and the free adsorbate, so that a negative one means binding. It has no zero-point, thermal or spin–orbit term.", "method": "Plane-wave PAW DFT, with a dipole correction and Gaussian smearing of 0.01 eV, extrapolated to none. r²SCAN+rVV10 relaxed the slabs at a cutoff of 570 eV with the Γ point. rev-vdW-DF2, RPBE-D3, HSE06-D3 and ωB97M-V are self-consistent single points on those structures, at 510 eV (570 for ωB97M-V). D3 is the dftd3 library's, with zero damping for RPBE and Becke–Johnson damping for HSE06. The free adsorbate is in a box, at Γ, relaxed from a conformer that the learned potential OrbMol chose. The DFT code's cutoffs are the middle of a smooth edge, and its single points have its search for lower electronic states. The slab's runs have no spin, and that with the adsorbate was tested for a magnetic state.", "slab": "The slab was cut from the bulk crystal, with 4 trilayers, of which the lowest 2 are held. Its back is bare and relaxed. Its cell has 96 O and 48 Sn, and one adsorbate on one side, which is 0.78 per nm².", "search": "The learned potential PET-MAD with D3 and another learned potential proposed poses from 240 starts and 48 further moves. DFT took a few steps in 10 trials, and went on to relax 4. The search was for the whole molecule, and didn't look for its reactions, whose products may lie much lower. Starts were put in contact, so a barrier may lie between the gas and a structure here.", "known_errors": "Against 25 measured energies of small molecules on bare MgO, TiO₂ and ZnO, r²SCAN+rVV10 passed our check. It missed them by 0.12 eV on average (20% of their mean), always binding too strongly, and changes between like cases by 0.08 eV (23%). The other methods' errors in the energies were 9% in rev-vdW-DF2, 17% in RPBE-D3, 24% in HSE06-D3 and 19% in ωB97M-V. None of those adsorbates had F, so this case counts as unchecked. In 76 adsorptions of molecules on silicon and, less often, its oxide and nitride, mostly weak ones, the mean differences from our values corrected to CCSD(T) were 8% (0.05 eV) for r²SCAN+rVV10, 10% for rev-vdW-DF2, 12% for ωB97M-V, 15% for RPBE-D3 and 17% for HSE06-D3. In 70 random cases, two searches that were at least as thorough as this one differed by over 0.05 eV in five (by up to 1.2 eV, or about 50%), and in a sixth only one of them found a minimum with the molecule whole. So a lower structure is missed in a few per cent or more. In 25 cases, 1.3 to 2 times the area moved the energy by 0.02 eV on average (1%), and 0.19 at most. In 27 cases on nine crystalline faces, a slab half as thick again moved it by 0.01 eV on average (1%) and 0.08 at most, but on rutile TiO₂(110) the thickness moved it by up to 0.3 eV (12%).", "notes": ["Binding on this face changes with the number of layers. On the bare slab, split water is bound about 0.1 eV (6%) more weakly than with five or six."], "adsorption_energy_eV": {"r²SCAN+rVV10": -0.7, "rev-vdW-DF2": -0.44, "RPBE-D3": -0.25, "HSE06-D3": -0.54, "ωB97M-V": -0.73}, "agreement": "The 5 functionals agree on the sign. They span 0.48 eV, or 69% of r²SCAN+rVV10's value.", "log10_of_the_desorption_rate_per_s": {"about": "Only an estimate, which takes the binding energy for the barrier. Its prefactor of 1e16 per second is assumed, and could be off by two or three powers of ten. Each 0.1 eV of error in the energy is about another, and r²SCAN+rVV10 mostly binds too strongly, so the true rate is probably higher, and may lie outside the range. A reaction may come first.", "150 °C": {"r²SCAN+rVV10": 8, "range_over_the_functionals": [7, 13]}, "300 °C": {"r²SCAN+rVV10": 10, "range_over_the_functionals": [10, 14]}}, "in_r²SCAN+rVV10": {"geometry": {"about": "A bond here is a distance within 0.4 Å of the sum of two covalent radii, or 0.3 Å with H, and a partial one within about 0.7 Å.", "binding": "Its F is near enough to the surface's Sn for a long or partial bond.", "bonds_to_the_surface": {"adsorbate F (which had bonds to 1 C) to surface Sn (which had bonds to 5 O)": {"ang": [2.57], "bond_index_ICOBI": [0.09]}}, "height_of_its_lowest_F_over_the_outermost_O_ang": 1.0, "its_most_changed_bonds_free_and_adsorbed_ang": {"C–F": [[1.34, 1.372], [1.331, 1.361], [1.331, 1.312], [1.34, 1.324]]}, "largest_move_in_the_slab_but_for_H_ang": {"O": 0.08}, "shortest_distance_to_its_periodic_images_ang": 7.51}, "parts_of_the_energy_eV": {"straining_the_slab": 0.02, "straining_the_adsorbate": 0.05, "joining_the_two_in_those_shapes": -0.77}, "rVV10's_term_within_the_whole_eV": -0.39, "bader_charges_e": {"net_on_the_adsorbate's_atoms": -0.01, "at_its_closest_bonds_before_and_after": {"adsorbate F (which had bonds to 1 C)": [-0.65, -0.68], "surface Sn (which had bonds to 5 O)": [2.53, 2.56]}}, "dipole_of_the_free_adsorbate_debye": 0.0, "shift_of_the_vacuum_level_on_adsorption_eV": -0.52, "other_relaxed_structures": [{"binding": "Its F is near enough to the surface's Sn for a long or partial bond.", "closest_bonds": ["adsorbate F (which had bonds to 1 C) to surface Sn (which had bonds to 5 O), 2.46 Å"], "energy_from_the_same_zero_eV": -0.66}], "structure": {"about": "In Å, from the slab's nearest atom, with z along the outward normal.", "cell_ang": [[11.709, 0.0, 0.0], [4.018, 10.997, 0.0], [0.0, 0.0, 34.0]], "adsorbate": ["F 2.35 1.86 2.56", "C 2.04 1.21 3.72", "F 3.15 0.72 4.25", "C 0.90 0.12 3.66", "F 0.09 0.25 2.56", "F 1.27 -1.12 3.81", "C 0.22 0.82 4.90", "F 0.47 0.15 6.03", "F -1.08 1.07 4.79", "C 1.18 2.05 4.72", "F 0.57 3.07 4.12", "F 1.82 2.46 5.81"], "nearest_atoms_of_the_slab": ["Sn 0.00 0.00 0.00", "Sn 2.62 1.83 0.00", "O 1.93 -2.76 1.55", "O 0.59 1.95 0.19", "O 0.70 4.57 1.55", "O 2.03 -0.11 0.27", "O 3.22 3.77 0.26", "O -2.03 0.10 0.26", "O -0.60 -1.94 0.28", "O 4.65 1.73 0.27", "O -1.90 2.73 1.56", "O 4.53 -0.90 1.56"]}}, "orbital_levels_from_the_vacuum_eV": {"about": "A thin slab's edges differ from a thick crystal's, and may be those of either face. An empty level within 1.2 eV of the vacuum is left out.", "r²SCAN+rVV10": {"clean_slab_over_the_whole_zone": {"highest_filled": -7.83, "lowest_empty": -6.4}, "free_adsorbate": {"highest_filled": -8.22, "lowest_empty": -1.9}, "with_the_adsorbate_on_the_mesh": {"highest_filled": -7.34, "lowest_empty": -5.86, "shares_of_those_on_the_adsorbate": [0.0, 0.01]}}, "HSE06": {"clean_slab_over_the_whole_zone": {"highest_filled": -8.64, "lowest_empty": -6.22}, "free_adsorbate": {"highest_filled": -9.23, "lowest_empty": -1.52}, "with_the_adsorbate_on_the_mesh": {"highest_filled": -8.17, "lowest_empty": -5.7, "shares_of_those_on_the_adsorbate": [0.0, 0.01]}}}, "runs_below": "They are those on the slab with its adsorbate, and any that ran out of memory. The references' had like inputs, and are left out with their warnings. The first steps were stopped after six on purpose, which the DFT code can call a failure.", "run_times": ["relaxations with a learned potential, and not DFT (156 atoms): 34 s on one shared H100.", "search for poses with the learned potential PET-MAD-S 1.6.0 and D3 (156 atoms): 1,496 s on 16 vCPUs (Intel Xeon).", "r²SCAN+rVV10 first steps from several poses in the DFT code, 3 runs (156 atoms): 350 to 956 s each on 8 vCPUs (AMD EPYC).", "r²SCAN+rVV10 relaxation, 4 runs (156 atoms): 68 to 293 s each on 8 vCPUs (AMD EPYC).", "run in the DFT code that needed more memory, 3 runs: 110 to 1,311 s each on 8 vCPUs (AMD EPYC, Intel Xeon).", "r²SCAN+rVV10 single point, 2 runs (156 atoms): 196 to 591 s each on 16 vCPUs (Intel Xeon).", "rev-vdW-DF2 and RPBE single points (156 atoms): 64 s on 8 vCPUs (AMD EPYC).", "HSE06 single point (156 atoms): 1,147 s on 8 vCPUs (Intel Xeon).", "ωB97M-V single point (156 atoms): 2,303 s on 16 vCPUs (Intel Xeon)."]}